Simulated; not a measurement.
{"formula": "Hg3(SO4)2(OH)2·H2O", "space_group": "C2/c", "property": "refractive index and optical absorption", "method": {"name": "r²SCAN+rVV10 by independent particles, moved to HSE06's gap, without excitons, local fields, phonons or spin–orbit coupling", "program": "dft", "known_error": "In our tests on 54 crystals with direct gaps over 1.2 eV, it missed the refractive index measured below the gap by 3% on average, while Abbe numbers were about a quarter too high, and absorption near the edge was often only half the measured."}, "notes": ["Local fields would lower the index and the absorption most for light polarised perpendicular to its layers. In our tests on four layered semiconductors, that index less the one within the layers was 0.2 to 0.6 too high, so a large birefringence may be half the real one, and a small one many times too small or of the wrong sign. If p, d or f levels of Hg form a band edge, spin–orbit coupling mixes them, which can brighten a weak or forbidden transition, though not one that parity forbids, and can shrink the spread between polarisations.", "The onsets share the error of HSE06's gap. In our tests on 150 semiconductors to which it gave 1 to 4 eV, HSE06 missed the measured gap by 0.3 eV on average, and was up to about 1 eV too narrow in ionic ones.", "The remaining notes are on the crystal's structure and ground state.", "The gap in r²SCAN+rVV10 is typically 20 to 30% too narrow, by our tests."], "caution": "Some of these results are doubtful; see the notes after them.", "structure": {"cell": {"a": 7.032, "b": 8.95, "c": 14.352, "beta": 98.94}, "sites": [["Hg", "4c", 0.25, 0.25, 0], ["Hg", "8f", 0.2525, 0.0654, 0.3509], ["H", "8f", 0.0929, 0.263, 0.7885], ["H", "8f", 0.0928, 0.3088, 0.1507], ["S", "8f", 0.221, 0.0893, 0.6045], ["O", "4e", 0, 0.6708, 0.25], ["O", "8f", 0.0863, 0.1617, 0.5297], ["O", "8f", 0.1217, 0.0033, 0.6696], ["O", "8f", 0.1382, 0.4972, 0.9363], ["O", "8f", 0.1577, 0.2887, 0.3384], ["O", "8f", 0.2226, 0.3341, 0.1383]], "relaxed_in": "r²SCAN+rVV10", "starting_structure": "a measured one from the Crystallography Open Database"}, "values": {"refractive_index_at_long_wavelengths": 1.81, "electronic_permittivity": 3.27, "refractive_index_at_589_nm": 1.84, "refractive_index_at_589_nm_by_polarisation": {"at 44° from a": 1.79, "at 35° from c": 1.81, "along b": 1.91}, "birefringence_at_long_wavelengths": 0.102, "birefringence_at_589_nm": 0.113, "abbe_number": 42, "onset_of_direct_absorption_at_1_per_μm_eV": 4.48, "onset_above_band_gap_eV": 0.91, "onset_of_direct_absorption_at_10_per_μm_eV": 5.49, "direct_absorption_at_589_nm_per_μm": 0, "efficiency_of_an_ideal_solar_cell_0.5_μm_thick_by_direct_absorption_percent": 0.0}, "ground_state": {"method": "r²SCAN+rVV10", "program": "dft", "energy_above_hull_meV_per_atom": 0, "magnetic_order": "none"}, "notes_on_the_results": {"notes": ["Every transition is moved up by 1.25 eV, which makes the least direct gap 3.68 eV, as in HSE06. The band gap in HSE06 is 3.57 eV, and without phonons nothing is absorbed between the two.", "The transition across r²SCAN+rVV10's least direct gap, at Γ, is forbidden or nearly so: its Kane energy 2|p|²/m is under 0.01 eV. The first transition at that point whose mean Kane energy is 1 eV or more lies 1.76 eV higher.", "Direct absorption that is under 1 per μm, but can still matter in a thick piece, begins at the least direct gap of 3.68 eV.", "Some polarisation reaches 1 per μm at 4.25 eV, and at 4.70 eV all of them do, a spread of 0.45 eV. The first polarisation lies at 32° from c and the last at 30° from a, 80° apart.", "Up to 11 eV, the mean ε₂, smoothed by 0.1 eV, has peaks of 2.3 at 6.9 eV and 2.2 at 8.7 eV.", "Spin–orbit coupling, which is left out, narrows the least direct gap by 0.08 eV, and may move the onsets by as much."]}, "run_times": {"this_property": ["HSE06 single point with band energies (40 atoms, 30 k-points, bands at 5 k-points): 58 s on 16 vCPUs (AMD EPYC).", "r²SCAN+rVV10 single point with independent-particle optics (40 atoms, 48 k-points, 24-point k-mesh for the optics, 246 bands, k·p interpolation between the k-points): 42 s on 16 vCPUs (AMD EPYC).", "r²SCAN+rVV10 single point with independent-particle optics (40 atoms, 48 k-points, 1 k-point for the optics, 54 empty bands): 24 s on 16 vCPUs (AMD EPYC).", "Together these used 33 vCPU-minutes."]}}